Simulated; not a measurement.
{"material": "Ni(111) on ZrO₂-ended BaZrO₃(001) (cubic perovskite structure)", "family": "metal films on oxides and halides", "design": {"metal": "Ni(111)", "substrate": "BaZrO3(001):ZrO2"}, "interface": "Ni(111) on ZrO₂-ended BaZrO₃(001) (cubic perovskite structure)", "metal_structure": "fcc", "model": "A clean film on a clean face, at 0 K. It is strained to a common cell with at least six of its atoms to a layer, and never to a smaller one or a multiple of that, even where the two lattices match, so it usually meets the face at many different sites. The work of adhesion is the work to part them, or twice the metal's surface energy if that is less. The contact angle follows from it by the Young–Dupré equation.", "method": "r²SCAN+rVV10 with PAW at 450 eV, in the DFT code. The learned potential PET-MAD searched for the face's reconstruction and the film's placing, and DFT relaxed the lowest that it found, with the ceramic's lower half held and the film's outer layers rigid. There is no dipole correction. Each material's crystal and surface energy, and an insulator's band edges, were calculated once beforehand, and aren't among this design's timed runs.", "check_against_measurements": {"summary": "The work of adhesion was compared with published wetting, mostly read at second hand (Harding 1970, Ogino 1973, Li 1992, Gladkikh 2015, and others). Nearly all is of liquid drops, whose works were divided by 0.78, the median ratio of the liquids' measured tensions to the calculated surface energies. On 46 pairs, changes were 0.73 J/m² off, against 0.84 for predicting none, but changes of substrate alone were no better than predicting none, and Fe, Co and Ni on silica came out about 1 J/m² too low. So the least change is supported only for a change of metal. A single contact angle, fitted to all pairs, does better, at 0.60. Pairs that reacted in the laboratory were left out, though some are allowed here, such as Ti on MgO. The angle was not scored, and the height and the barrier are unchecked. Three pairs that were found later, on Y₂O₃ and BaTiO₃, were missed by 0.4 to 0.6 J/m², and leave those figures nearly as they are. Only 16 of the listed crystals were compared, so the rest are unchecked, as are films of Sb, Bi and compounds.", "properties": {"work of adhesion": {"bar": "missed, with an error in a change of 0.73 J/m² where at most 0.45 was allowed, and 73% of signs right where 80% were needed", "least_change_taken_as_resolved": "0.8 J/m²"}}, "failed": {"a work of adhesion's change between two substrates": "an error in a change of 0.68 J/m², against a bar of 0.45 and 0.60 for predicting no change"}}, "warnings": ["The pair was screened for reactions by a potential with no spin, which can miss this metal's."], "work_of_adhesion_J_per_m2": 1.56, "work_to_part_J_per_m2": 1.56, "work_to_part_before_sides_relax_J_per_m2": 2.08, "work_to_part_by_PET_MAD_J_per_m2": 1.24, "given_back_as_sides_relax_J_per_m2": {"film": 0.31, "ceramic": 0.21}, "contact_angle_degrees": 112, "metal_surface_energy_J_per_m2": 2.47, "ceramic_surface_energy_mean_of_both_faces_J_per_m2": 1.36, "first_layer_above_highest_ceramic_atom_angstrom": 2.19, "first_layer_to_nearest_ceramic_atom": {"Ni–Ba": {"least_angstrom": 4.32, "mean_angstrom": 4.69, "film_atoms": 10, "film_atoms_near_the_least": 7, "near_means_within_angstrom": 0.35}, "Ni–O": {"least_angstrom": 2.05, "mean_angstrom": 2.59, "film_atoms": 10, "film_atoms_near_the_least": 4, "near_means_within_angstrom": 0.35}, "Ni–Zr": {"least_angstrom": 2.5, "mean_angstrom": 2.97, "film_atoms": 10, "film_atoms_near_the_least": 5, "near_means_within_angstrom": 0.35}}, "in_the_top_angstrom_of_a_cell_of_the_bare_face": "2 O and 1 Zr", "area_angstrom2": 52.8, "film_principal_strains": [0.0265, -0.0123], "angle_as_laid_between_film_shortest_in_plane_bond_and_face_shortest_repeat_degrees": 0.0, "k_mesh": [6, 2, 1], "electron_barrier_with_HSE06_edges_eV": 1.75, "ceramic_HSE06_gap_on_its_mesh_eV": 4.71, "barrier_range_over_the_middle_atoms_eV": 0.42, "barrier_definition": "The bulk's HSE06 conduction edge, lined up on the electrostatic potential at the slab's middle atoms, less the slab's r²SCAN+rVV10 Fermi level. The range is the span of those atoms' line-ups. That span is between single sites of a thin, relaxed slab, and isn't the mean's error. In 173 test designs the innermost atoms alone moved the mean by at most about 0.25 eV.", "bulk_HSE06_and_r2SCAN_edges_seconds_on_16_CPUs": 10, "structure_relaxed_by_PET_MAD": {"cell_angstrom": [[4.193, 0.0, 0.0], [0.0, 12.58, 0.0], [0.0, 0.0, 25.51]], "elements": ["Ba", "Ba", "Ba", "O", "O", "O", "Zr", "Zr", "Zr", "O", "O", "O", "O", "O", "O", "Ba", "Ba", "Ba", "O", "O", "O", "Zr", "Zr", "Zr", "O", "O", "O", "O", "O", "O", "Ni", "Ni", "Ni", "Ni", "Ni", "Ni", "Ni", "Ni", "Ni", "Ni", "Ni", "Ni", "Ni", "Ni", "Ni", "Ni", "Ni", "Ni", "Ni", "Ni", "Ni", "Ni", "Ni", "Ni", "Ni", "Ni", "Ni", "Ni", "Ni", "Ni", "Ni", "Ni", "Ni", "Ni", "Ni", "Ni", "Ni", "Ni", "Ni", "Ni"], "positions_angstrom": [[4.192, 12.576, 5.616], [4.192, 4.19, 5.616], [4.192, 8.383, 5.616], [2.098, 2.1, 5.5], [2.098, 6.294, 5.5], [2.098, 10.487, 5.5], [2.097, 2.097, 7.541], [2.097, 6.29, 7.541], [2.097, 10.483, 7.541], [0.0, 2.097, 7.541], [0.0, 6.29, 7.541], [0.0, 10.483, 7.541], [2.097, 0.0, 7.541], [2.097, 4.193, 7.541], [2.097, 8.387, 7.541], [0.0, 0.001, 9.652], [0.003, 4.221, 9.754], [0.004, 8.364, 9.754], [2.099, 2.223, 9.703], [2.1, 6.293, 9.732], [2.097, 10.364, 9.702], [2.097, 2.027, 11.751], [2.103, 6.294, 11.815], [2.098, 10.562, 11.75], [4.194, 2.146, 11.854], [4.198, 6.292, 11.646], [4.194, 10.442, 11.848], [2.095, 0.004, 11.354], [2.095, 4.166, 11.893], [2.096, 8.422, 11.891], [6.303, 1.228, 14.221], [4.216, 0.011, 14.122], [6.294, 3.877, 13.838], [4.198, 2.457, 13.82], [6.302, 6.301, 14.312], [4.203, 5.088, 14.054], [6.293, 8.723, 13.838], [4.203, 7.515, 14.054], [6.303, 11.37, 14.22], [4.198, 10.143, 13.816], [3.574, 1.297, 16.049], [5.64, 0.012, 16.122], [3.528, 3.763, 15.926], [5.624, 2.572, 15.984], [3.592, 6.302, 16.096], [5.634, 4.987, 16.069], [3.527, 8.842, 15.926], [5.634, 7.616, 16.07], [3.574, 11.307, 16.049], [5.623, 10.031, 15.986], [4.992, 1.27, 18.008], [2.895, 0.012, 18.008], [4.992, 3.786, 18.008], [2.895, 2.528, 18.008], [4.992, 6.302, 18.008], [2.895, 5.044, 18.008], [4.992, 8.818, 18.008], [2.895, 7.56, 18.008], [4.992, 11.334, 18.008], [2.895, 10.076, 18.008], [6.39, 1.27, 20.01], [4.293, 0.012, 20.01], [6.39, 3.786, 20.01], [4.293, 2.528, 20.01], [6.39, 6.302, 20.01], [4.293, 5.044, 20.01], [6.39, 8.818, 20.01], [4.293, 7.56, 20.01], [6.39, 11.334, 20.01], [4.293, 10.076, 20.01]]}, "structure_relaxed_by_DFT": {"cell_angstrom": [[4.193, 0.0, 0.0], [0.0, 12.58, 0.0], [0.0, 0.0, 25.51]], "elements": ["Ba", "Ba", "Ba", "O", "O", "O", "Zr", "Zr", "Zr", "O", "O", "O", "O", "O", "O", "Ba", "Ba", "Ba", "O", "O", "O", "Zr", "Zr", "Zr", "O", "O", "O", "O", "O", "O", "Ni", "Ni", "Ni", "Ni", "Ni", "Ni", "Ni", "Ni", "Ni", "Ni", "Ni", "Ni", "Ni", "Ni", "Ni", "Ni", "Ni", "Ni", "Ni", "Ni", "Ni", "Ni", "Ni", "Ni", "Ni", "Ni", "Ni", "Ni", "Ni", "Ni", "Ni", "Ni", "Ni", "Ni", "Ni", "Ni", "Ni", "Ni", "Ni", "Ni"], "positions_angstrom": [[4.192, 12.576, 5.616], [4.192, 4.19, 5.616], [4.192, 8.383, 5.616], [2.098, 2.1, 5.5], [2.098, 6.294, 5.5], [2.098, 10.487, 5.5], [2.097, 2.097, 7.541], [2.097, 6.29, 7.541], [2.097, 10.483, 7.541], [0.0, 2.097, 7.541], [0.0, 6.29, 7.541], [0.0, 10.483, 7.541], [2.097, 0.0, 7.541], [2.097, 4.193, 7.541], [2.097, 8.387, 7.541], [-0.005, 0.001, 9.637], [-0.002, 4.195, 9.764], [-0.002, 8.384, 9.764], [2.093, 2.232, 9.677], [2.092, 6.292, 9.751], [2.093, 10.347, 9.677], [2.089, 2.022, 11.708], [2.095, 6.289, 11.805], [2.089, 10.558, 11.708], [4.185, 2.14, 11.772], [4.187, 6.284, 11.825], [4.185, 10.441, 11.772], [2.089, 0.0, 11.304], [2.082, 4.161, 11.827], [2.082, 8.418, 11.829], [6.274, 1.224, 14.206], [4.188, 0.004, 14.104], [6.272, 3.856, 13.859], [4.178, 2.465, 13.825], [6.269, 6.295, 14.31], [4.181, 5.087, 13.988], [6.272, 8.73, 13.86], [4.181, 7.506, 13.995], [6.274, 11.365, 14.205], [4.178, 10.123, 13.825], [3.53, 1.288, 16.046], [5.599, 0.004, 16.111], [3.508, 3.768, 15.927], [5.598, 2.553, 15.993], [3.541, 6.294, 16.083], [5.595, 4.986, 16.059], [3.508, 8.821, 15.929], [5.595, 7.603, 16.061], [3.53, 11.301, 16.045], [5.598, 10.036, 15.993], [4.934, 1.263, 18.017], [2.838, 0.005, 18.017], [4.934, 3.779, 18.017], [2.838, 2.521, 18.017], [4.934, 6.295, 18.017], [2.838, 5.037, 18.017], [4.934, 8.811, 18.017], [2.838, 7.553, 18.017], [4.934, 11.327, 18.017], [2.838, 10.069, 18.017], [6.332, 1.263, 20.018], [4.235, 0.005, 20.018], [6.332, 3.779, 20.018], [4.235, 2.521, 20.018], [6.332, 6.295, 20.018], [4.235, 5.037, 20.018], [6.332, 8.811, 20.018], [4.235, 7.553, 20.018], [6.332, 11.327, 20.018], [4.235, 10.069, 20.018]]}, "run_times": ["search of a film's placings with PET-MAD (70 atoms): 79 s on 16 vCPUs (AMD EPYC).", "r²SCAN+rVV10 relaxation of a slab, 5 runs (30 to 70 atoms): 25 to 531 s each on 16 vCPUs (AMD EPYC, Intel Xeon).", "r²SCAN+rVV10 levels of a slab (70 atoms): 151 s on 16 vCPUs (Intel Xeon)."]}